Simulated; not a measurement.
{"formula": "RbH2PO4", "space_group": "I-42d", "property": "spin–orbit splittings at the band edges", "method": {"name": "r²SCAN with spin–orbit coupling", "program": "dft", "known_error": "In our tests on 11 semiconductors with no atom heavier than tellurium, r²SCAN's split-off energies were typically 5% under the measured ones (in Carrier and Wei, arXiv:cond-mat/0403409), while its gaps are usually too narrow, and its spin splittings have had only one test against measurement (Sakano et al., arXiv:1205.3005)."}, "notes": ["The bands, and so the gap, were made self-consistent with spin–orbit coupling, with no atom moved.", "Coordinates of k are in the reciprocal axes of the conventional cell.", "The remaining notes are on the crystal's structure and ground state.", "A real form can lie above another if it is made at high pressure or temperature. DFT can also misrank two forms, as r²SCAN puts rutile above anatase, and hcp Co above bcc.", "The gap in r²SCAN is typically 20 to 30% too narrow, by our tests."], "caution": "The crystal's structure or ground state is in some doubt; see the notes after the results.", "values": {"r²SCAN_gap_without_the_coupling_eV": 6.21, "r²SCAN_gap_with_the_coupling_eV": 6.2, "valence_top_at": "near k = (0.29, 0.29, 0)", "conduction_bottom_at": "Γ", "valence_spin_splitting_meV": 12, "conduction_spin_splitting_meV": 0, "conduction_spin_splitting_coefficient_α_eV_Å": "under 0.05"}, "structure": {"cell": {"a": 7.565, "c": 7.265}, "sites": [["Rb", "4a", 0, 0, 0], ["H", "8d", 0.3639, 0.25, 0.125], ["P", "4b", 0, 0, 0.5], ["O", "16e", 0.0916, 0.6406, 0.8711]], "relaxed_in": "r²SCAN", "starting_structure": "a calculated one from the Materials Project"}, "ground_state": {"method": "r²SCAN", "program": "dft", "energy_above_hull_meV_per_atom": 10, "magnetic_order": "none"}, "notes_on_the_results": {"notes": ["Without the coupling, neither edge is a threefold level that lies clear of the other bands, so no split-off energy is given.", "Spins at the valence edge: the band's two branches lie 12 meV apart. The edge is a valley away from the k-points at which time reversal makes them meet, so it has no linear coefficient. Of such points the band comes nearest to the edge at the zone-boundary point k = (0.5, 0.5, 0), 29 meV lower, near which its branches part by 2αk, with α of 0.20 eV Å along [1 1 0] and next to nothing across it.", "Spins at the conduction edge: the band's two branches lie within 1 meV of each other. Near Γ they have no splitting that is linear in k, or one with a coefficient under 0.05 eV Å.", "The remaining notes are on the crystal's structure and ground state.", "The crystal lies 10 meV per atom above another structure of this formula, one from the Materials Project in space group Fdd2."]}, "run_times": {"this_property": ["r²SCAN+SOC single point with band energies (16 atoms, 45 k-points, with a search for the band edges over many further k-points): 23 s on 16 vCPUs (AMD EPYC)."]}}